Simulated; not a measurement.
{"formula": "ZrSiO4", "space_group": "I4_1/amd", "property": "a dopant's or impurity's charge states, levels and formation energy", "of": {"defect": "Ca on Si's site"}, "series": ["Guests on Si's site in ZrSiO4 (I4_1/amd)", "Ca on Si's site in different crystals"], "results": {"r²SCAN": {"method": {"name": "r²SCAN supercell at one k-point, searched from several starting structures in PBEsol, corrected for its size, and set against HSE06's band edges, with the energies of the states that are stable or nearly so from a larger supercell of 252 atoms", "program": "VASP 6.6.1 for the supercells and the alignment of the band edges, and our DFT code for the host's permittivities, gap in HSE06 and competing phases, with our own scripts for the search, the relaxations and the size correction", "known_error": "As it's run here, against 16 measured levels of s and p elements on a site (12 in Si or Ge), this method was 0.09 eV off on average, or 7% of the gap (34% at worst), where guessing mid-gap is 31% off. That passed our mark. It gave no value for 2 more. The tests of the method as it's run here weren't blind: the calculation, and our rules for which values count, were refined after results on those cases had been seen, though nothing was fitted to them. Localised holes have come out as much as 0.8 eV too deep, which for Zn in Ga₂O₃ was 108% of the measured depth. Formation energies were checked only for 8 interstitial 3d metals in Si, and were 0.43 eV (16%) from measured ones on average, and mostly too low.", "formation_energies": "They are VASP's, all lowered by 0.14 eV, which is our DFT code's difference from it on single points at a charge of −2, each with its own elements. That is because VASP's PAW files here are lighter."}, "values": {"host_band_gap_in_HSE06_eV": 6.45, "stable_charges": null, "transition_levels": [{"charges": "+4/+3", "above_valence_band_eV": 0.34, "below_conduction_band_eV": 6.11}, {"charges": "+3/+2", "above_valence_band_eV": 0.86, "below_conduction_band_eV": 5.59}, {"charges": "+2/+1", "above_valence_band_eV": 1.02, "below_conduction_band_eV": 5.43}, {"charges": "+1/0", "above_valence_band_eV": null, "below_conduction_band_eV": null}, {"charges": "0/-1", "above_valence_band_eV": null, "below_conduction_band_eV": null}, {"charges": "-1/-2", "rests_on": "the carrier's orbital in the distorted cell without it, which avoids self-interaction", "above_valence_band_eV": 2.34, "below_conduction_band_eV": 4.11, "kind": "hole localised at the defect"}], "formation_energy_with_fermi_level_at_valence_band_top_eV": {"+4": 2.5, "+3": 2.85, "+2": 3.7, "+1": 4.72, "0": null, "-1": 8.35, "-2": 10.7}, "formation_energy_with_fermi_level_in_mid_gap_eV": 4.25, "growth_for_these_energies": {"favours_the_defect": "most", "chemical_potentials_from_elements_at_0_K_eV": {"Ca": -5.95, "Si": -7.11}, "in_equilibrium_with": ["O₂ gas at 1000 K and 1 bar", "solid CaSiO₃ from the Materials Project", "solid ZrO₂ from the Materials Project"]}, "unpaired_electrons": {"+4": 0, "+3": 1, "+2": 0, "+1": 1, "0": 0, "-1": 1, "-2": 0}, "capture_of_a_carrier": {"charge_before": -1, "captures": "electron", "zero_phonon_line_eV": 4.11, "relaxation_energy_eV": 1.62, "mean_phonon_energy_meV": 77, "huang_rhys_factor": 21.0, "classical_barrier_to_nonradiative_capture_eV": 0.95, "emission_peak_if_radiative_eV": 2.48, "emission_width_at_300_K_eV": 0.88}}, "bader_charges": {"method": "Bader's partition of r²SCAN's density in our DFT code, on VASP's structures and spins, in units of e. They are usually much smaller than formal charges.", "by_the_cell's_charge": {"+4": {"guest": 1.55, "atom_that_it_replaces": 3.32, "nearest_neighbours": [{"element": "O", "count": 8, "mean_charge": -1.04, "in_the_perfect_crystal": -1.52}]}, "+3": {"guest": 1.56, "atom_that_it_replaces": 3.32, "nearest_neighbours": [{"element": "O", "count": 7, "mean_charge": -1.06, "in_the_perfect_crystal": -1.52}]}, "+2": {"guest": 1.51, "atom_that_it_replaces": 3.32, "nearest_neighbours": [{"element": "O", "count": 5, "mean_charge": -1.05, "in_the_perfect_crystal": -1.52}]}, "+1": {"guest": 1.53, "atom_that_it_replaces": 3.32, "nearest_neighbours": [{"element": "O", "count": 5, "mean_charge": -1.18, "in_the_perfect_crystal": -1.52}]}, "−2": {"guest": 1.53, "atom_that_it_replaces": 3.32, "nearest_neighbours": [{"element": "O", "count": 4, "mean_charge": -1.27, "in_the_perfect_crystal": -1.52}]}}}, "second_code": {"method": "Our DFT code repeated the stable states in r²SCAN as single points on VASP's structures and spins, with its own PAW files and its own energies of the elements. It then searched each for a lower electronic state, with the spin free and the atoms held. The structures, the band edges, any change in a larger supercell and any hydrogen-like estimate are taken from the first calculation, so those aren't checked. For a localised carrier only the closed shell at its structure was repeated, since its energy is taken from that.", "levels_above_valence_band": {"(+4/+3)": {"VASP_eV": 0.34, "dft_eV": 0.35, "difference_as_percent_of_the_gap": 0.2}, "(+3/+2)": {"VASP_eV": 0.86, "dft_eV": 0.89, "difference_as_percent_of_the_gap": 0.5}, "(+2/+1)": {"VASP_eV": 1.02, "dft_eV": 1.01, "difference_as_percent_of_the_gap": -0.1}, "(−1/−2)": {"VASP_eV": 2.34, "dft_eV": 2.31, "difference_as_percent_of_the_gap": -0.4}}, "formation_energy_from_the_elements_in_mid_gap": {"VASP_eV": 5.54, "dft_eV": 5.4, "difference_as_percent": -2.6}, "search_by_charge": {"+4": "It found no state more than 0.05 eV lower.", "+3": "It found no state more than 0.05 eV lower.", "+2": "It found no state more than 0.05 eV lower.", "+1": "It found no state more than 0.05 eV lower.", "−2": "It found no state more than 0.05 eV lower."}}, "g0w0": {"method": "Our DFT code ran G₀W₀ from r²SCAN, without spin–orbit coupling, on the host's own cell, with a k-mesh of 3×3×3, and on the defect's closed shells, with the supercell's 96 sites and one k-point. A closed shell's quasiparticle gives the level with the atoms held, and our own code corrects that for the cell's size, taking its charge as a point. VASP's energy of the relaxation that follows is added where an electron leaves, and subtracted where one arrives. A level that takes several electrons at once is the mean of its steps. These levels weren't converged in the cell's size or checked against measurements, and a d or f level can depend strongly on the functional from which G₀W₀ starts.", "host's_gap_eV": 7.19, "levels": {"(+4/+3)": {"r²SCAN's_level_as_percent_of_HSE06's_gap": 5, "no_value_in_G₀W₀": "A run gave no result."}, "(+3/+2)": {"r²SCAN's_level_as_percent_of_HSE06's_gap": 13, "G₀W₀'s_level_above_its_valence_band_eV": 0.56, "as_percent_of_its_gap": 8, "steps": [{"from_charge": 2, "to_charge": 3, "G₀W₀'s_level_with_the_atoms_held_eV": -0.24, "r²SCAN's_relaxation_energy_eV": 0.9, "change_in_a_larger_supercell_eV": -0.09}]}, "(+2/+1)": {"r²SCAN's_level_as_percent_of_HSE06's_gap": 16, "G₀W₀'s_level_above_its_valence_band_eV": 1.49, "as_percent_of_its_gap": 21, "steps": [{"from_charge": 2, "to_charge": 1, "G₀W₀'s_level_with_the_atoms_held_eV": 4.75, "r²SCAN's_relaxation_energy_eV": 3.17, "change_in_a_larger_supercell_eV": -0.09}]}}}}, "HSE06": {"method": {"name": "HSE06 supercell at one k-point, with the atoms relaxed from where r²SCAN left them after a search in PBEsol, and also from where the other hybrid did, and corrected for its size, with r²SCAN's changes of energy in a larger supercell of 252 atoms", "program": "Our DFT code, after the semilocal runs in VASP 6.6.1, with our own scripts for the search, the relaxations and the size correction", "known_error": "As it's run here, against 18 measured levels of s and p elements on a site (13 in Si or Ge), this method was 0.08 eV off on average, or 9% of the gap (36% at worst), and mostly too high, where guessing mid-gap is 32% off. That passed our mark. The tests of the method as it's run here weren't blind: the calculation, and our rules for which values count, were refined after results on those cases had been seen, though nothing was fitted to them. It usually binds a localised hole less deeply than the study in r²SCAN does."}, "values": {"host_band_gap_eV": 6.46, "stable_charges": null, "transition_levels": [{"charges": "+4/+3", "above_valence_band_eV": 0.39, "below_conduction_band_eV": 6.07}, {"charges": "+3/+1", "above_valence_band_eV": 1.06, "below_conduction_band_eV": 5.4}, {"charges": "+1/0", "above_valence_band_eV": null, "below_conduction_band_eV": null}, {"charges": "0/-2", "above_valence_band_eV": null, "below_conduction_band_eV": null}]}}, "DD-RSH-CAM": {"method": {"name": "DD-RSH-CAM supercell at one k-point, with the atoms relaxed from where r²SCAN left them after a search in PBEsol, and also from where the other hybrid did, and corrected for its size, with r²SCAN's changes of energy in a larger supercell of 252 atoms", "program": "Our DFT code, after the semilocal runs in VASP 6.6.1, with our own scripts for the search, the relaxations and the size correction", "known_error": "As it's run here, against 16 measured levels of s and p elements on a site (13 in Si or Ge), this method was 0.10 eV off on average, or 10% of the gap (42% at worst), and mostly too high, where guessing mid-gap is 31% off. That passed our mark. It gave no value for 2 more. The tests of the method as it's run here weren't blind: the calculation, and our rules for which values count, were refined after results on those cases had been seen, though nothing was fitted to them. Localised holes have come out over 1 eV too deep, which for Li in MgO is over 150% of the measured depth."}, "values": {"host_band_gap_eV": 8.0, "stable_charges": null, "transition_levels": [{"charges": "+4/+3", "above_valence_band_eV": 1.28, "below_conduction_band_eV": 6.72}, {"charges": "+3/+1", "above_valence_band_eV": 2.11, "below_conduction_band_eV": 5.89}, {"charges": "+1/0", "above_valence_band_eV": null, "below_conduction_band_eV": null}, {"charges": "0/-2", "above_valence_band_eV": null, "below_conduction_band_eV": null}]}}}, "agreement": "This defect has no settled list of stable charges in r²SCAN, HSE06 or DD-RSH-CAM, so the functionals aren't compared on those, or on whether it has donor or acceptor levels. Of the levels that can be compared, (+4/+3) differs most: r²SCAN, HSE06 and DD-RSH-CAM put it 5%, 6% and 16% of the way up their gaps, and differ by 11% of the gap. Levels that aren't settled in r²SCAN, HSE06 and DD-RSH-CAM are left out of this comparison, and may differ more. These results aren't independent: the hybrids start from r²SCAN's structures and spins, or from each other's, and try no other charge, and r²SCAN takes HSE06's band edges. At a charge of −2 the two hybrids ended in different structures. Each tried the other's only where its notes say so, and no value of r²SCAN's comes from either.", "formation_energy_from_the_elements_in_mid_gap": {"about": "The guest comes from its element at 0 K, and any atom that it replaces returns to its own, so no compound limits their chemical potentials. The Fermi level is in the middle of HSE06's gap, and each method has its own lowest charge there. The elements have r²SCAN's structures and magnetic orders in each method, but for weak moments and moves worth under 0.05 eV, and any change that r²SCAN found in a larger supercell is added in each. Unless it's noted otherwise, the r²SCAN and rev-vdW-DF2 values are VASP's, shifted by our DFT code's difference from it on single points in r²SCAN. The HSE06 value comes from the same code and supercells as its levels, with no dispersion forces. The rev-vdW-DF2 value comes from single points in VASP on r²SCAN's structures and spins, at each charge within 0.5 eV of the lowest in r²SCAN. HSE06's and rev-vdW-DF2's formation energies haven't been checked against measurements.", "r²SCAN": {"program": "VASP, shifted towards our DFT code", "charge": -2, "energy_eV": 5.4}, "HSE06": {"program": "our DFT code", "charge": -2, "energy_eV": 5.53, "by_charge_with_fermi_level_at_valence_band_top_eV": {"−2": 11.98}}, "rev-vdW-DF2": {"program": "VASP, shifted towards our DFT code", "charge": -2, "energy_eV": 4.94}, "agreement": {"on_the_sign": "they agree", "spread_eV": 0.59, "spread_as_percent_of_the_mean_size": 11}}, "explaining_quantities": {"about": "These are for the first supercell, and the charges that came out stable, except those whose energy is only an estimate. Each functional relaxes from the last one's structure, and stops once it's predicted to gain under 8 meV more (16 in r²SCAN, after its first step), so distances may be a few hundredths of an Å off its own minimum, or still the last one's. One k-point can split bonds that should be equal, by as much as 6% for a soft centre in a narrow gap, and so a splitting of that size doesn't show a real distortion. A guest's move off its site may be false too. Orbitals are Kohn–Sham ones at the supercell's one k-point, which misses the band edges, and count from that functional's own valence-band top with no correction for the cell's charge, so they aren't transition levels. The nearest atoms needn't all be bonded.", "host_band_edges_on_r²SCAN's_structure_with_the_mean_potentials_aligned": {"r²SCAN": {"valence_band_top_eV": 0.0, "conduction_band_bottom_eV": 5.23}, "HSE06": {"valence_band_top_eV": -0.82, "conduction_band_bottom_eV": 5.63}}, "host_static_permittivity_in_r²SCAN_principal_values": [11.9, 12.6, 12.6], "r²SCAN": {"moments_and_shares": "within VASP's atomic spheres", "nearest_atoms_of_the_replaced_atom_Å": {"O": [1.62, 1.62, 1.62, 1.62]}, "by_charge": {"+4": {"is_settled": false, "nearest_atoms_Å": {"O": [2.22, 2.25, 2.3, 2.31, 2.31, 2.4, 2.45, 2.63]}, "guest_off_its_site_Å": 1.69, "largest_move_of_a_host_atom_Å": 1.42, "the_cell's_moment_μB": 0, "highest_filled_orbital": {"eV": 0.05, "percent_on_the_guest": 1}, "lowest_empty_orbital": {"eV": 3.21, "percent_on_the_guest": 0}}, "+3": {"is_settled": false, "nearest_atoms_Å": {"O": [2.11, 2.31, 2.35, 2.36, 2.37, 2.43, 2.46]}, "guest_off_its_site_Å": 1.43, "largest_move_of_a_host_atom_Å": 1.39, "the_cell's_moment_μB": 1, "moment_on_the_guest_μB": 0.0, "highest_filled_orbital": {"eV": 0.19, "percent_on_the_guest": 1}, "lowest_empty_orbital": {"eV": 1.74, "percent_on_the_guest": 1}}, "+2": {"is_settled": false, "nearest_atoms_Å": {"O": [2.05, 2.15, 2.25, 2.28, 2.32, 2.55]}, "guest_off_its_site_Å": 1.55, "largest_move_of_a_host_atom_Å": 1.53, "the_cell's_moment_μB": 0, "highest_filled_orbital": {"eV": 0.29, "percent_on_the_guest": 2}, "lowest_empty_orbital": {"eV": 3.05, "percent_on_the_guest": 0}}, "+1": {"is_settled": false, "nearest_atoms_Å": {"O": [2.07, 2.07, 2.32, 2.33, 2.41]}, "guest_off_its_site_Å": 1.36, "largest_move_of_a_host_atom_Å": 1.22, "the_cell's_moment_μB": 1, "moment_on_the_guest_μB": 0.0, "highest_filled_orbital": {"eV": 0.65, "percent_on_the_guest": 1}, "lowest_empty_orbital": {"eV": 2.14, "percent_on_the_guest": 0}}, "-1": {"is_settled": false, "nearest_atoms_Å": {"O": [2.03, 2.08, 2.14, 2.2]}, "guest_off_its_site_Å": 0.7, "largest_move_of_a_host_atom_Å": 0.84, "percent_of_the_trapped_carrier_on_the_guest": 4}, "-2": {"is_settled": false, "nearest_atoms_Å": {"O": [2.04, 2.04, 2.2, 2.2]}, "guest_off_its_site_Å": 0.73, "largest_move_of_a_host_atom_Å": 0.7, "the_cell's_moment_μB": 0, "highest_filled_orbital": {"eV": 0.73, "percent_on_the_guest": 4}, "lowest_empty_orbital": {"eV": 5.18, "percent_on_the_guest": 0}}}}, "HSE06": {"moments_and_shares": "Hirshfeld's and Voronoi's, in our DFT code", "nearest_atoms_of_the_replaced_atom_Å": {"O": [1.62, 1.62, 1.62, 1.62]}, "by_charge": {"+4": {"is_settled": false, "nearest_atoms_Å": {"O": [2.2, 2.22, 2.29, 2.3, 2.3, 2.39, 2.43, 2.65]}, "guest_off_its_site_Å": 1.68, "largest_move_of_a_host_atom_Å": 1.42, "the_cell's_moment_μB": 0, "highest_filled_orbital": {"eV": 0.18, "percent_on_the_guest": 1}, "lowest_empty_orbital": {"eV": 5.14, "percent_on_the_guest": 1}}, "+3": {"is_settled": false, "nearest_atoms_Å": {"O": [2.09, 2.29, 2.33, 2.36, 2.37, 2.42, 2.46]}, "guest_off_its_site_Å": 1.43, "largest_move_of_a_host_atom_Å": 1.39, "the_cell's_moment_μB": 1, "moment_on_the_guest_μB": 0.01, "highest_filled_orbital": {"eV": 0.27, "percent_on_the_guest": 1}, "lowest_empty_orbital": {"eV": 3.51, "percent_on_the_guest": 1}}, "+1": {"is_settled": false, "nearest_atoms_Å": {"O": [2.04, 2.05, 2.31, 2.32, 2.4]}, "guest_off_its_site_Å": 1.35, "largest_move_of_a_host_atom_Å": 1.3, "the_cell's_moment_μB": 1, "moment_on_the_guest_μB": 0.01, "highest_filled_orbital": {"eV": 0.75, "percent_on_the_guest": 1}, "lowest_empty_orbital": {"eV": 3.93, "percent_on_the_guest": 1}}, "0": {"is_settled": false, "nearest_atoms_Å": {"O": [2.07, 2.11, 2.17, 2.37]}, "guest_off_its_site_Å": 0.7, "largest_move_of_a_host_atom_Å": 1.32, "the_cell's_moment_μB": 0, "highest_filled_orbital": {"eV": 0.28, "percent_on_the_guest": 0}, "lowest_empty_orbital": {"eV": 5.38, "percent_on_the_guest": 5}}, "-2": {"is_settled": false, "nearest_atoms_Å": {"O": [2.02, 2.02, 2.19, 2.19]}, "guest_off_its_site_Å": 0.68, "largest_move_of_a_host_atom_Å": 0.67, "the_cell's_moment_μB": 0, "highest_filled_orbital": {"eV": 0.67, "percent_on_the_guest": 4}, "lowest_empty_orbital": {"eV": 6.42, "percent_on_the_guest": 0}}}}, "DD-RSH-CAM": {"moments_and_shares": "Hirshfeld's and Voronoi's, in our DFT code", "nearest_atoms_of_the_replaced_atom_Å": {"O": [1.62, 1.62, 1.62, 1.62]}, "by_charge": {"+4": {"is_settled": false, "nearest_atoms_Å": {"O": [2.19, 2.22, 2.29, 2.3, 2.3, 2.39, 2.41, 2.66]}, "guest_off_its_site_Å": 1.67, "largest_move_of_a_host_atom_Å": 1.44, "the_cell's_moment_μB": 0, "highest_filled_orbital": {"eV": 0.27, "percent_on_the_guest": 1}, "lowest_empty_orbital": {"eV": 6.93, "percent_on_the_guest": 1}}, "+3": {"is_settled": false, "nearest_atoms_Å": {"O": [2.09, 2.28, 2.33, 2.36, 2.37, 2.43, 2.46]}, "guest_off_its_site_Å": 1.43, "largest_move_of_a_host_atom_Å": 1.4, "the_cell's_moment_μB": 1, "moment_on_the_guest_μB": 0.0, "highest_filled_orbital": {"eV": 0.21, "percent_on_the_guest": 1}, "lowest_empty_orbital": {"eV": 5.67, "percent_on_the_guest": 1}}, "+1": {"is_settled": false, "nearest_atoms_Å": {"O": [2.03, 2.04, 2.3, 2.31, 2.39]}, "guest_off_its_site_Å": 1.36, "largest_move_of_a_host_atom_Å": 1.38, "the_cell's_moment_μB": 1, "moment_on_the_guest_μB": 0.0, "highest_filled_orbital": {"eV": 0.71, "percent_on_the_guest": 1}, "lowest_empty_orbital": {"eV": 6.11, "percent_on_the_guest": 1}}, "0": {"is_settled": false, "nearest_atoms_Å": {"O": [2.07, 2.11, 2.16, 2.39]}, "guest_off_its_site_Å": 0.66, "largest_move_of_a_host_atom_Å": 1.33, "the_cell's_moment_μB": 0, "highest_filled_orbital": {"eV": 0.29, "percent_on_the_guest": 0}, "lowest_empty_orbital": {"eV": 7.09, "percent_on_the_guest": 5}}, "-2": {"is_settled": false, "nearest_atoms_Å": {"O": [2.02, 2.02, 2.02, 2.03]}, "guest_off_its_site_Å": 0.06, "largest_move_of_a_host_atom_Å": 0.46, "the_cell's_moment_μB": 0, "highest_filled_orbital": {"eV": 0.25, "percent_on_the_guest": 4}, "lowest_empty_orbital": {"eV": 8.01, "percent_on_the_guest": 0}}}}}, "structure": {"host": {"relaxed_in": "r²SCAN", "relaxed_by": "our DFT code", "origin_choice": 2, "cell": {"a": 6.623, "c": 5.988}, "sites": [["Zr", "4a", 0, 0.75, 0.125], ["Si", "4b", 0, 0.25, 0.375], ["O", "16h", 0, 0.066, 0.1958]], "starting_structure": "a measured one from the Crystallography Open Database"}, "defect_in_r²SCAN": {"supercell_vectors_Å": [[6.623, -6.623, 5.988], [6.623, 6.623, 5.988], [-6.623, -6.623, 5.988]], "the_16_nearest_atoms_from_the_guest_by_charge_Å": {"+4, not settled": [["O", -1.39, -0.17, -1.72], ["O", 0.02, 2.24, -0.18], ["O", 2.08, 0.07, -0.99], ["O", 0.64, -1.38, 1.74], ["O", -1.63, -1.4, -0.85], ["O", -1.12, 0.98, 1.88], ["O", -2.21, -1.0, 0.39], ["O", 2.1, 0.92, 1.28], ["Si", -1.22, 2.32, 0.92], ["Zr", 2.6, -1.22, 0.81], ["Zr", -1.3, -1.1, 2.6], ["Si", 2.15, -1.12, -2.12], ["Zr", 2.23, 2.29, -0.6], ["O", 0.84, -0.74, 3.06], ["O", -2.39, 2.28, -0.19], ["O", 2.21, -2.31, -1.0]], "+3, not settled": [["O", -1.06, 0.35, -1.79], ["O", 0.21, 2.3, -0.02], ["O", -1.48, -1.77, -0.44], ["O", 0.78, -1.19, 1.88], ["O", 2.21, 0.22, -0.84], ["O", -2.05, -1.14, 0.61], ["O", -1.01, 1.06, 1.98], ["Si", -1.04, 2.41, 1.04], ["O", 2.34, 1.07, 1.45], ["Zr", 2.73, -1.04, 0.96], ["Zr", -1.14, -0.97, 2.79], ["Si", 2.32, -0.97, -1.97], ["O", -2.23, 2.41, -0.05], ["O", 2.35, -2.15, -0.85], ["Zr", -1.03, 2.38, -2.05], ["O", 1.06, -1.02, -2.96]], "+2, not settled": [["O", 0.29, -1.45, 1.43], ["O", -1.74, 0.04, -1.26], ["O", 2.22, 0.1, -0.33], ["O", 0.05, 2.24, 0.42], ["O", -1.95, -1.22, -0.33], ["O", 0.74, -1.1, -2.18], ["O", -2.32, -0.9, 0.97], ["Si", 2.2, -1.15, -1.41], ["O", -1.04, 0.98, 2.51], ["O", 0.92, 2.15, -1.85], ["Si", -1.15, 2.28, 1.55], ["O", 2.15, 0.98, 1.97], ["Zr", -1.22, 2.4, -1.5], ["Zr", 2.28, -1.19, 1.7], ["Zr", 2.27, 2.27, 0.06], ["O", -2.36, 2.29, 0.46]], "+1, not settled": [["O", 0.43, -1.32, 1.53], ["O", -1.43, 0.44, -1.43], ["O", 2.28, 0.25, -0.31], ["O", 0.19, 2.28, 0.42], ["O", -1.71, -1.69, -0.14], ["O", 0.93, -0.95, -2.25], ["O", -2.16, -1.18, 1.03], ["Si", 2.32, -0.98, -1.39], ["O", -1.0, 1.08, 2.48], ["Si", -1.03, 2.38, 1.52], ["Zr", -1.09, 2.44, -1.6], ["Zr", 2.4, -1.02, 1.73], ["O", 1.06, 2.35, -1.86], ["O", 2.39, -2.2, -0.34], ["O", 2.33, 1.13, 1.99], ["Zr", -1.09, -0.73, -3.03]], "-1, not settled": [["O", 1.04, -0.94, 1.47], ["O", -0.64, 0.95, -1.74], ["O", -1.59, -0.58, 1.31], ["O", -0.33, -1.77, -1.25], ["O", 0.82, 2.57, 0.42], ["O", 2.76, 0.58, -0.36], ["O", -0.3, 1.48, 2.59], ["Zr", -0.33, -0.67, 3.04], ["O", 1.73, -0.6, -2.54], ["Si", -0.36, 2.71, 1.54], ["O", -1.56, 2.69, 0.46], ["Zr", -0.38, -0.7, -3.05], ["Zr", -0.38, 2.94, -1.47], ["Si", 2.94, -0.63, -1.45], ["Zr", 2.96, -0.65, 1.66], ["O", 2.99, -1.86, -0.4]], "-2, not settled": [["O", -1.0, 0.92, -1.53], ["O", 0.92, -0.99, 1.53], ["O", -0.48, -1.72, -1.28], ["O", -1.73, -0.48, 1.29], ["O", 2.6, 0.64, -0.36], ["O", 0.63, 2.6, 0.37], ["O", 1.55, -0.46, -2.54], ["O", -0.47, 1.55, 2.55], ["Zr", -0.6, -0.49, -3.02], ["Zr", -0.49, -0.59, 3.03], ["Si", 2.77, -0.54, -1.47], ["Si", -0.55, 2.78, 1.48], ["Zr", 2.82, -0.57, 1.66], ["Zr", -0.58, 2.82, -1.65], ["O", 2.81, -1.78, -0.45], ["O", -1.79, 2.82, 0.45]]}}}, "notes": {"on all the methods": ["Charges from +4 to −2 were calculated, in a supercell of 96 atoms whose images lie 11.1 Å apart. There, at one mean-value k-point, away from Γ, VASP relaxed 103 defect structures with PBEsol, and then, with r²SCAN, the best at each charge that the defect held. A relaxation stops, often at its first step in the second functional, once it is predicted to gain under 4 meV more in the first or 8 meV in the second (16 after its first step), and that gain is counted. One that runs out of steps may have up to 50 meV left. The size correction (after Kumagai and Oba) uses a static permittivity of 11.9 to 12.6 by axis. Of the structures in PBEsol, 60 began from random distortions, at charges of +4, +3, +2, +1, 0, −1 and −2, and six of these came to no usable end. Where PBEsol left other forms near the best there, the lowest few were relaxed in r²SCAN too. Last, seven in PBEsol began from the best structure of a nearby charge. That stage, with its finds carried to nearby charges, lowered the first supercell's own state by 0.09 eV at −1.", "Only the nearest neighbours are listed, so longer bonds may be left out.", "Every value leaves out spin–orbit coupling, which in r²SCAN hardly changes the host's gap.", "The host was relaxed with its symmetry kept. On a coarser k-mesh that both codes took, VASP's gap with the supercell's PAW files differs from our DFT code's in HSE06 by +0.007 eV (+0.1%), and in DD-RSH-CAM by +0.024 eV (+0.3%).", "DD-RSH-CAM's share of exact exchange comes from the electronic permittivity in r²SCAN, and wasn't made self-consistent. Fitted to the screening in the random-phase approximation on r²SCAN's bands, its inverse range is 1.47 Å⁻¹.", "The search can still miss a lower structure. In 91 settled defects of a random sample, twelve further random starting structures at each charge that they held lowered the least energy at some Fermi level by over 0.1 eV in 11, in r²SCAN's first supercell. The median of those falls was 0.4 eV (17% of the gap), and the largest 1.9 eV. Counting unstable charges too, 27 of 424 states fell by over 0.1 eV. This record's values include no such further random structures.", "At a charge of −1, the stage with random starts replaced the search's earlier state, for a gain of under 0.5 eV. That earlier state didn't go on to any larger supercell or hybrid, where it could be the lower. ", "To scale any error here, 0.1 eV is 1.6% of this crystal's gap in HSE06. The tests and other runs of ours that the methods' notes cite mostly used earlier builds of the programs."], "on r²SCAN": ["Aligned by the mean electrostatic potential, HSE06's valence-band top lies 0.82 eV below r²SCAN's, and its conduction-band bottom 0.40 eV above r²SCAN's, whose gap is 5.23 eV with the supercell's settings. Unless it is said below, a deep level stays put while those edges move, so its depth changes by that edge's shift.", "With r²SCAN, VASP also relaxed the states that are stable or nearly so in a larger supercell, of 252 atoms whose images lie 14.5 Å apart, and corrected them likewise. That changed their energies by +0.02 eV at +4, +0.01 eV at +3, −0.08 eV at +2, −0.17 eV at +1, +0.14 eV at 0, +0.01 eV at −1, +0.06 eV at −1 with the hole trapped and +0.01 eV at −2. The results include those changes, while the structures and the relaxation that follows a capture are the first cell's. Any other charge takes the change of the nearest one that was repeated without a trapped carrier. Counting from the valence-band top, the first cell alone gave (+4/+3) at 0.35 eV; (+3/+2) at 0.95 eV; (+2/+1) at 1.10 eV; (+1/0) at 1.67 eV; (0/−1) unsettled at 1.74 eV; (−1/−2) at 2.40 eV.", "The charges' crossing (+1/−2) lies 1.99 eV above the valence-band top. At the level (−1/−2) the hole is localised on a pair of O that were 2.30 Å apart. Its energy is taken from the orbital that it empties, in the distorted cell with that orbital filled, since r²SCAN would spread it out, and moves with the valence-band top from r²SCAN to HSE06.", "At a charge of −2, it has 4 O at 2.04 to 2.20 Å, where Si had 4 O at 1.62 Å, and lies 0.7 Å off the site. At a charge of +1, with one unpaired electron and 88% of the atoms' spin on two O, it has 5 O at 2.07 to 2.41 Å, where Si had 4 O at 1.62 Å (of which 1 O is now 2.67 Å away), and lies 1.4 Å off the site, and one O atom has moved 1.2 Å off its site, and two O have formed a bond of 1.35 Å. At a charge of +2, it has 5 O at 2.05 to 2.32 Å, where Si had 4 O at 1.62 Å (of which 1 O is now 2.67 Å away), and lies 1.6 Å off the site, and one O atom has moved 1.5 Å off its site, and two O have formed a bond of 1.39 Å. At a charge of +3, with one unpaired electron and 86% of the atoms' spin on two O, it has 7 O at 2.11 to 2.46 Å, where Si had 4 O at 1.62 Å, and lies 1.4 Å off the site, and 2 O atoms have moved 1.2 to 1.4 Å off their sites, and two O have formed a bond of 1.35 Å. At a charge of +4, it has 8 O at 2.22 to 2.63 Å, where Si had 4 O at 1.62 Å, and lies 1.7 Å off the site, and 2 O atoms have moved 1.3 to 1.4 Å off their sites, and two O have formed a bond of 1.42 Å. At a charge of −1 the defect has the localised hole. It is shared by two O, which close from 2.30 to 2.04 Å and hold 46% and 38% of its orbital.", "At a charge of 0 it or the atoms near it can rearrange, but the best such structure that was found misses being stable by 0.16 eV where it comes nearest: it has 4 O at 2.08 to 2.33 Å, where Si had 4 O at 1.62 Å, and lies 0.7 Å off the site, and one O atom has moved 1.3 Å away from the defect's site, and two O have formed a bond of 1.48 Å.", "At a charge of −1 the defect can capture an electron from the conduction-band bottom, which frees 4.11 eV. The atoms then move, by 3.9 amu^½ Å in mass-weighted distance, and give 1.62 eV to phonons, so the emission peaks at 2.48 eV. Of that relaxation, 0.36 eV is the correction for the cell's size, mostly for the ions' polarisation beyond it. The motion and its forces are only those within the cell. By the forces that set off that motion, the phonons' mean energy is 77 meV, and so the Huang–Rhys factor is 21. That makes the band 0.83 eV wide at half its height in the cold, and 0.88 eV at 300 K. The two states' parabolas cross 0.95 eV up, which is the classical barrier to capture without light. Any error in HSE06's gap passes into these energies. Stiff modes rule the phonons' mean energy, so the Huang–Rhys factor is a lower bound. The electron is taken from its band's edge, though by this method it first traps itself in this crystal, by 0.57 eV, which would lower the zero-phonon line by as much. In our tests of an earlier version of this method in GaN, emission peaks were 0.15 to 0.9 eV too low, or 4 to 26% of its gap.", "The closed shell at a charge of 0 came out unstable beside a stable open one, from whose structure it may not have been started. So a lower form or spin of it may have been missed, and its energy and levels aren't settled. By this method a hole also traps itself in the perfect crystal, by 0.32 eV, so no more than the rest of its depth binds it to the defect.", "These numbers aren't settled, and are only for information. The charges that came out stable are +4, +3, +2, +1, −1 and −2. With the Fermi level at the valence-band top, the formation energy came out at 6.69 eV at a charge of 0. Counted from the valence-band top, the runs put the level (+1/−1) at 1.82 eV.", "O₂ is taken as no richer than at 1000 K and 1 bar, and all else is at 0 K. With the Fermi level less than 1.10 eV below the conduction-band bottom its energy is below zero, so it would form until it had pushed the Fermi level back.", "The supercell's shape and volume were held, and the strain around this Ca reaches its images, so the formation energies may be too high or too low.", "The size correction reaches 1.9 eV in the first supercell, so the energy at a charge of +4 is less sure. The level (+4/+3) lies inside r²SCAN's own valence band, and would leave the gap if it moved with that edge to HSE06's. By this method, the last hole at a charge of +4 is bound hardly more deeply, if at all, than one that traps itself in the perfect crystal, which gains 0.32 eV with its self-interaction avoided. So it may belong or pass to the host, and that charge may not be stable. The charge +2 is stable by only 0.08 eV, which is within this method's error, so it may not be stable at all. HSE06 often makes so wide a gap too narrow, by a few tenths of an eV or, in the widest, by over 2 eV, so levels may lie further from one edge or both than is given, and one just inside the true gap may be missed. The edges' error also passes into the formation energies of charged states, and of those with a shallow or localised carrier.", "At a charge of +4, +3 or +2, some of the holes are in a bond between the host's own O atoms. In r²SCAN the lowest such bond that we found in the perfect crystal, calculated likewise, has its own level (+2/0) 0.14 eV below the valence-band top. To move two of the defect's holes into one far away would cost 1.47 eV at +4 and 2.15 eV at +3. The perfect crystal wasn't tried with several such bonds, which may attract each other, so a level at which a second one forms may still be the host's.", "The chemical potentials rest on energies at 0 K in r²SCAN, by our DFT code, of the elements, the host and any competing phases, each relaxed within its symmetry and searched for lower magnetic states in small cells. Those phases were picked from lists of known and predicted crystals by earlier calculations and learned potentials' estimates, so one may have been missed. Unmeasured cells that seem to be only the host with a little of the guest weren't counted.", "Between the charges +4 and +3 this Ca's Bader charge changes by only 0.01 e, so the carriers that make that difference probably lie mostly on the host's atoms.", "Between the charges +3 and +2 this Ca's Bader charge changes by only 0.05 e, so the carriers that make that difference probably lie mostly on the host's atoms.", "Between the charges +2 and +1 this Ca's Bader charge changes by only 0.02 e, so the carriers that make that difference probably lie mostly on the host's atoms.", "Between the charges +1 and −2 this Ca's Bader charge changes by only 0.01 e, so the carriers that make that difference probably lie mostly on the host's atoms.", "This Ca has no valence electron left to give once the defect's charge is −2, so at +2 and +4 the further holes are on the host's atoms."], "on HSE06": ["Our DFT code then relaxed the perfect cell and ten of the defect's structures in HSE06, on the same lattice. The perfect cell's atoms moved by up to 0.01 Å, which gained 0.01 eV, and the defect's structures were given the same moves beforehand. The valence-band top and the gap of 6.46 eV are HSE06's by our DFT code for the crystal's own cell, whose atoms were relaxed likewise, but on a k-mesh and with its symmetry kept. That widened the gap by 0.01 eV.", "The study in r²SCAN has these doubts. The closed shell at a charge of 0 came out unstable beside a stable open one, from whose structure it may not have been started. So a lower form or spin of it may have been missed, and its energy and levels aren't settled. By this method a hole also traps itself in the perfect crystal, by 0.32 eV, so no more than the rest of its depth binds it to the defect. The hybrid started only from its structures and what those became in the other hybrid, so a level beside a charge of 0 isn't settled here either.", "At each structure's end our DFT code searched for a lower electronic state, with the net spin free. The atoms were held in that search, so it can miss a state that is lower only once they have moved. For the states that count it found none more than 0.03 eV lower.", "At a charge of −1 the defect was also relaxed from the structure and spin that it has in DD-RSH-CAM, which gave no clearly lower state that it holds tightly. At a charge of −2 the defect was also relaxed from the structure and spin that it has in DD-RSH-CAM, which gave no clearly lower state that it holds tightly.", "With r²SCAN, VASP also relaxed the states that are stable or nearly so in a larger supercell, of 252 atoms whose images lie 14.5 Å apart, and corrected them likewise. That changed their energies by +0.02 eV at +4, +0.01 eV at +3, −0.08 eV at +2, −0.17 eV at +1, +0.14 eV at 0, +0.06 eV at −1 and +0.01 eV at −2. HSE06 wasn't run in that cell, and its energies at those charges are given the same changes. Any other charge takes the change of the nearest one that was repeated without a trapped carrier. Where its own hole is spread and not trapped, that state takes the change of the one without it.", "As the Fermi level rises through the gap, the defect's charge seems to go from +4 to +3, then +1, then 0, then −2. (+4/+3) lies 0.39 eV above the valence-band top and 6.07 eV below the conduction-band bottom. (+3/+1) lies 1.06 eV above the valence-band top and 5.40 eV below the conduction-band bottom. It takes more than one electron at once, but there the charge +2 lies 0.06 eV higher, so near that a negative U isn't shown. (+1/0) isn't settled, and came out 1.98 eV above the valence-band top and 4.48 eV below the conduction-band bottom. (0/−2) isn't settled, and came out 2.09 eV above the valence-band top and 4.37 eV below the conduction-band bottom. It takes more than one electron at once, but there the charge −1 lies 0.07 eV higher, so near that a negative U isn't shown.", "Counting from the valence-band top, the study from r²SCAN's energies, in HSE06's gap of 6.45 eV on r²SCAN's structure, has (+4/+3) at 0.34 eV; (+3/+2) at 0.86 eV; (+2/+1) at 1.02 eV; (+1/−1) unsettled at 1.82 eV; (−1/−2) at 2.34 eV. That study's energy at a charge of −1 isn't plain r²SCAN's, whose self-interaction tends to spread a carrier. The trapped hole's energy is taken from its orbital, as calculated in the same structure without that carrier. Not all of that study's levels are settled.", "At a charge of −2, it has 4 O at 2.02 to 2.19 Å, where Si had 4 O at 1.62 Å, and lies 0.7 Å off the site. At a charge of 0, it has 4 O at 2.07 to 2.37 Å, where Si had 4 O at 1.62 Å, and lies 0.7 Å off the site, and one O atom has moved 1.3 Å away from the defect's site, and two O have formed a bond of 1.43 Å. At a charge of +1, with one unpaired electron and 90% of the atoms' spin on two O, it has 5 O at 2.04 to 2.40 Å, where Si had 4 O at 1.62 Å (of which 1 O is now 2.66 Å away), and lies 1.4 Å off the site, and one O atom has moved 1.3 Å off its site, and two O have formed a bond of 1.30 Å. At a charge of +3, with one unpaired electron and 90% of the atoms' spin on two O, it has 7 O at 2.09 to 2.46 Å, where Si had 4 O at 1.62 Å, and lies 1.4 Å off the site, and 2 O atoms have moved 1.3 to 1.4 Å off their sites, and two O have formed a bond of 1.30 Å. At a charge of +4, it has 8 O at 2.20 to 2.65 Å, where Si had 4 O at 1.62 Å, and lies 1.7 Å off the site, and 2 O atoms have moved 1.3 to 1.4 Å off their sites, and two O have formed a bond of 1.40 Å.", "At a charge of +2 it can rearrange, but the best such structure that was found misses being stable by 0.06 eV where it comes nearest: it has 5 O at 2.04 to 2.30 Å, where Si had 4 O at 1.62 Å (of which 1 O is now 2.69 Å away), and lies 1.6 Å off the site, and one O atom has moved 1.5 Å off its site, and two O have formed a bond of 1.37 Å.", "The defect's own relaxation in HSE06 gained 0.11 eV at +4, 0.11 eV at +3, 0.11 eV at +2, 0.11 eV at +1, 0.06 eV at 0, 0.05 eV at −1 and 0.04 eV at −2. With self-interaction taken out, the study in r²SCAN traps a hole 2.34 eV from the valence-band top, at a charge of −1. Methods can differ by half an eV or more on such a carrier, even on one structure.", "The following capture's numbers are only for information, and aren't settled, since one of its two states isn't counted as stable. At a charge of 0 the defect can capture an electron from the conduction-band bottom, which frees 4.30 eV. The atoms then move, by 4.1 amu^½ Å in mass-weighted distance, and give 3.46 eV to phonons, so the emission peaks at 0.83 eV. Of that relaxation, 0.27 eV is the correction for the cell's size, mostly for the ions' polarisation beyond it. The motion and its forces are only those within the cell. By the forces that set off that motion, the phonons' mean energy is 54 meV, and so the Huang–Rhys factor is 64. That makes the band 1.02 eV wide at half its height in the cold, and 1.15 eV at 300 K. The two states' parabolas cross 0.05 eV up, which is the classical barrier to capture without light. Any error in HSE06's gap passes into these energies. This capture is at the level (0/−1), 2.16 eV above the valence-band top and 4.30 eV below the conduction-band bottom. That isn't among the levels above, since the state at a charge of −1 misses being stable by 0.07 eV where it comes nearest. In that state, with one unpaired electron and 87% of the atoms' spin on two O, it has 4 O at 2.03 to 2.17 Å, where Si had 4 O at 1.62 Å, and lies 0.6 Å off the site, and one O atom has moved 0.8 Å away from the defect's site.", "In the study in r²SCAN, the last hole at a charge of +4 is bound hardly more deeply, if at all, than one that traps itself in the perfect crystal, which gains 0.32 eV with its self-interaction avoided. So it may belong or pass to the host, and that charge may not be stable. HSE06 often makes so wide a gap too narrow, by a few tenths of an eV or, in the widest, by over 2 eV, so levels may lie further from one edge or both than is given, and one just inside the true gap may be missed.", "The search can miss holes that are trapped on separate anions, and the hybrid was given a further start for them only where its notes say so, on one choice of atoms. So a state with several holes may lie lower than any here, by some tenths of an eV or more, which would move or add levels on the valence band's side.", "At a charge of +4 or +3, some of the holes are in a bond between the host's own O atoms. In HSE06 the lowest such bond that we found in the perfect crystal, calculated likewise, has its own level (+2/0) 0.01 eV below the valence-band top. To move two of the defect's holes into one far away would cost 1.53 eV at +4 and 2.14 eV at +3. The perfect crystal wasn't tried with several such bonds, which may attract each other, so a level at which a second one forms may still be the host's.", "This Ca has no valence electron left to give once the defect's charge is −2, so at 0 and +4 the further holes are on the host's atoms."], "on DD-RSH-CAM": ["Our DFT code then relaxed the perfect cell and ten of the defect's structures in DD-RSH-CAM, on the same lattice. The perfect cell's atoms moved by up to 0.01 Å, which gained 0.12 eV, and the defect's structures were given the same moves beforehand. The valence-band top and the gap of 8.00 eV are DD-RSH-CAM's by our DFT code for the crystal's own cell, whose atoms were relaxed likewise, but on a k-mesh and with its symmetry kept. That narrowed the gap by 0.01 eV. DD-RSH-CAM's share of exact exchange falls from 100% at short range to 26% at long range, which is the inverse of the crystal's electronic permittivity, and is half way between at 0.3 Å. Where a band edge is made of d levels whose shell isn't full, DD-RSH-CAM's gap can be far too wide: by 1 to 3 eV in the monoxides from MnO to NiO (Liu et al., 2020, J. Phys.: Condens. Matter 32, 015502). In our tests it is 0.7 eV too wide in TiO₂, whose shell is empty, and in LiCoO₂, whose cobalt has no moment, it is 6.5 eV where HSE06 gives 4.2.", "The study in r²SCAN has these doubts. The closed shell at a charge of 0 came out unstable beside a stable open one, from whose structure it may not have been started. So a lower form or spin of it may have been missed, and its energy and levels aren't settled. By this method a hole also traps itself in the perfect crystal, by 0.32 eV, so no more than the rest of its depth binds it to the defect. The hybrid started only from its structures and what those became in the other hybrid, so a level beside a charge of 0 isn't settled here either.", "At each structure's end our DFT code searched for a lower electronic state, with the net spin free. The atoms were held in that search, so it can miss a state that is lower only once they have moved. For the states that count it found none more than 0.03 eV lower.", "At a charge of −1 the defect was also relaxed from the structure and spin that it has in HSE06, which gave no clearly lower state that it holds tightly. At a charge of −2 the defect was also relaxed from the structure and spin that it has in HSE06, which gave no clearly lower state that it holds tightly.", "With r²SCAN, VASP also relaxed the states that are stable or nearly so in a larger supercell, of 252 atoms whose images lie 14.5 Å apart, and corrected them likewise. That changed their energies by +0.02 eV at +4, +0.01 eV at +3, −0.08 eV at +2, −0.17 eV at +1, +0.14 eV at 0, +0.06 eV at −1 and +0.01 eV at −2. DD-RSH-CAM wasn't run in that cell, and its energies at those charges are given the same changes. Any other charge takes the change of the nearest one that was repeated without a trapped carrier. Where its own hole is spread and not trapped, that state takes the change of the one without it.", "As the Fermi level rises through the gap, the defect's charge seems to go from +4 to +3, then +1, then 0, then −2. (+4/+3) lies 1.28 eV above the valence-band top and 6.72 eV below the conduction-band bottom. (+3/+1) lies 2.11 eV above the valence-band top and 5.89 eV below the conduction-band bottom. It takes more than one electron at once (negative U), and there the charge +2 lies 0.33 eV higher. (+1/0) isn't settled, and came out 2.96 eV above the valence-band top and 5.04 eV below the conduction-band bottom. (0/−2) isn't settled, and came out 3.05 eV above the valence-band top and 4.95 eV below the conduction-band bottom. It takes more than one electron at once, but there the charge −1 lies 0.03 eV higher, so near that a negative U isn't shown.", "Counting from the valence-band top, the study from r²SCAN's energies, in HSE06's gap of 6.4 eV, has (+4/+3) at 0.34 eV; (+3/+2) at 0.86 eV; (+2/+1) at 1.02 eV; (+1/−1) unsettled at 1.82 eV; (−1/−2) at 2.34 eV. That puts (+4/+3) 6.11 eV, (+3/+2) 5.59 eV, (+2/+1) 5.43 eV and (−1/−2) 4.11 eV below HSE06's conduction-band bottom. That study's energy at a charge of −1 isn't plain r²SCAN's, whose self-interaction tends to spread a carrier. The trapped hole's energy is taken from its orbital, as calculated in the same structure without that carrier. Not all of that study's levels are settled.", "At a charge of −2, it has 4 O at 2.02 Å, where Si had 4 O at 1.62 Å. At a charge of 0, it has 4 O at 2.07 to 2.39 Å, where Si had 4 O at 1.62 Å, and lies 0.7 Å off the site, and one O atom has moved 1.3 Å away from the defect's site, and two O have formed a bond of 1.42 Å. At a charge of +1, with one unpaired electron and 94% of the atoms' spin on two O, it has 5 O at 2.03 to 2.39 Å, where Si had 4 O at 1.62 Å (of which 1 O is now 2.68 Å away), and lies 1.4 Å off the site, and one O atom has moved 1.4 Å off its site, and two O have formed a bond of 1.29 Å. At a charge of +3, with one unpaired electron and 93% of the atoms' spin on two O, it has 7 O at 2.09 to 2.46 Å, where Si had 4 O at 1.62 Å, and lies 1.4 Å off the site, and 2 O atoms have moved 1.4 Å off their sites, and two O have formed a bond of 1.29 Å. At a charge of +4, it has 8 O at 2.19 to 2.66 Å, where Si had 4 O at 1.62 Å, and lies 1.7 Å off the site, and 2 O atoms have moved 1.3 to 1.4 Å off their sites, and two O have formed a bond of 1.39 Å.", "At a charge of +2 it can rearrange, but the best such structure that was found misses being stable by 0.33 eV where it comes nearest: it has 5 O at 2.03 to 2.28 Å, where Si had 4 O at 1.62 Å (of which 1 O is now 2.67 Å away), and lies 1.5 Å off the site, and one O atom has moved 1.5 Å off its site, and two O have formed a bond of 1.37 Å.", "The defect's own relaxation in DD-RSH-CAM gained 0.25 eV at +4, 0.26 eV at +3, 0.25 eV at +2, 0.24 eV at +1, 0.16 eV at 0, 0.18 eV at −1 and 0.28 eV at −2. With self-interaction taken out, the study in r²SCAN traps a hole 2.34 eV from the valence-band top, at a charge of −1. Methods can differ by half an eV or more on such a carrier, even on one structure.", "The following capture's numbers are only for information, and aren't settled, since one of its two states isn't counted as stable. At a charge of 0 the defect can capture an electron from the conduction-band bottom, which frees 4.92 eV. The atoms then move, by 10.1 amu^½ Å in mass-weighted distance, and give 3.75 eV to phonons, so the emission peaks at 1.17 eV. Of that relaxation, 0.27 eV is the correction for the cell's size, mostly for the ions' polarisation beyond it. The motion and its forces are only those within the cell. By the forces that set off that motion, the phonons' mean energy is 43 meV, and so the Huang–Rhys factor is 87. That makes the band 0.95 eV wide at half its height in the cold, and 1.15 eV at 300 K. The two states' parabolas cross 0.09 eV up, which is the classical barrier to capture without light. Any error in DD-RSH-CAM's gap passes into these energies. This capture is at the level (0/−1), 3.08 eV above the valence-band top and 4.92 eV below the conduction-band bottom. That isn't among the levels above, since the state at a charge of −1 misses being stable by 0.03 eV where it comes nearest. In that state, with one unpaired electron and 88% of the atoms' spin on two O, it has 4 O at 2.04 to 2.12 Å, where Si had 4 O at 1.62 Å, and lies 0.5 Å off the site, and one O atom has moved 0.9 Å away from the defect's site.", "In the study in r²SCAN, the last hole at a charge of +4 is bound hardly more deeply, if at all, than one that traps itself in the perfect crystal, which gains 0.32 eV with its self-interaction avoided. So it may belong or pass to the host, and that charge may not be stable.", "The search can miss holes that are trapped on separate anions, and the hybrid was given a further start for them only where its notes say so, on one choice of atoms. So a state with several holes may lie lower than any here, by some tenths of an eV or more, which would move or add levels on the valence band's side.", "At a charge of +4 or +3, some of the holes are in a bond between the host's own O atoms. In DD-RSH-CAM the lowest such bond that we found in the perfect crystal, calculated likewise, has its own level (+2/0) 1.01 eV above the valence-band top. To move two of the defect's holes into one far away would cost 1.70 eV at +4 and 2.20 eV at +3. The perfect crystal wasn't tried with several such bonds, which may attract each other, so a level at which a second one forms may still be the host's.", "This Ca has no valence electron left to give once the defect's charge is −2, so at 0 and +4 the further holes are on the host's atoms."]}, "run_times": ["HSE06 single point, with a search for lower states, in our DFT code, 2 runs (96 atoms): 385 to 1,222 s each on 8 vCPUs (AMD EPYC, Intel Xeon).", "HSE06 relaxation, with a search for lower states, in our DFT code, 12 runs (96 atoms): 219 to 3,079 s each on 8 vCPUs (AMD EPYC, Intel Xeon).", "HSE06 band edges of the host in our DFT code (12 atoms): 14 s on 16 vCPUs (AMD EPYC).", "HSE06 relaxation of the host's own cell in our DFT code (12 atoms): 37 s on 8 vCPUs (Intel Xeon).", "HSE06 band edges of the host in our DFT code (12 atoms): 145 s on 8 vCPUs (Intel Xeon).", "DD-RSH-CAM single point, with a search for lower states, in our DFT code, 2 runs (96 atoms): 680 to 2,773 s each on 8 vCPUs (AMD EPYC, Intel Xeon).", "DD-RSH-CAM relaxation, with a search for lower states, in our DFT code, 12 runs (96 atoms): 500 to 7,543 s each on 8 vCPUs (AMD EPYC, Intel Xeon).", "DD-RSH-CAM band edges of the host in our DFT code (12 atoms): 18 s on 16 vCPUs (AMD EPYC).", "DD-RSH-CAM relaxation of the host's own cell in our DFT code (12 atoms): 68 s on 8 vCPUs (AMD EPYC).", "DD-RSH-CAM band edges of the host in our DFT code (12 atoms): 216 s on 8 vCPUs (Intel Xeon).", "HSE06 single point of a reference in our DFT code, 2 runs (1 to 2 atoms): 11 to 13 s each on 8 vCPUs (AMD EPYC).", "r²SCAN single point, with a search for lower states, in our DFT code, 7 runs (96 atoms): 43 to 284 s each on 8 vCPUs (AMD EPYC, Intel Xeon).", "r²SCAN single point of a reference in our DFT code, 2 runs (1 to 2 atoms): 3 s each on 8 vCPUs (AMD EPYC).", "G₀W₀ of the host in our DFT code (12 atoms): 8 s on 16 vCPUs (AMD EPYC).", "G₀W₀ of a doped supercell in our DFT code, 2 runs (96 atoms): 93 to 95 s each on 16 vCPUs (AMD EPYC)."]}